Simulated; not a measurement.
{"formula": "Tl4TeSe", "space_group": "P2_1/m", "property": "orbital make-up of the electronic states", "method": {"name": "r²SCAN+rVV10, with Löwdin's projections of the states", "program": "our DFT code", "known_error": "In our tests on 61 crystals, our DFT code and VASP agreed within 0.05 eV on a centre and 1 point on a share nine times in ten, but another choice of orbitals often changes a share by 10 to 60% of itself, and typically moves a centre by 0.1 eV, or by 0.3 for an early metal's d and 0.7 for a metal's p."}, "notes": ["Our DFT code projects the states on free atoms' orbitals, made orthogonal by Löwdin's method, and our own script averages over energy, so counts and shares are approximate.", "A shell's centre is the mean energy of the middle 80% of its filled states, over all its element's atoms, and its marks are the means around their 10% and 90% points. Its count includes its share of the bonds, so a formally empty shell has one too.", "Energies are from the valence-band top, and states are counted down to −17 eV. A shell may have gaps between its marks, so its centre is a mean and needn't be a level. Weight in a distant band can pull a mark far out, and the centre too.", "The shares of the highest filled and the lowest empty state are means over any states that are degenerate with them. Those within 0.3 eV can differ, since a flatter band nearby can outweigh that state.", "The rest of the states lies in shells that aren't named, such as most elements' outer s, or in no orbital, as between the atoms.", "These states are calculated without spin–orbit coupling, which would split Se 4p, Te 5p and Tl 6p.", "The remaining notes are on the crystal's structure and ground state.", "Without spin–orbit coupling, a narrow gap in r²SCAN+rVV10 of a compound of Sb, Te, Hg or Tl can be too wide as well as too narrow.", "With spin–orbit coupling a gap in r²SCAN+rVV10 is usually too narrow, so it needn't be nearer the real one than the gap without."], "structure": {"cell": {"a": 6.187, "b": 6.893, "c": 8.848, "beta": 94.53}, "sites": [["Tl", "2e", 0.1652, 0.25, 0.0631], ["Tl", "2e", 0.82, 0.25, 0.6116], ["Tl", "4f", 0.3101, 0.5055, 0.7517], ["Te", "2e", 0.3238, 0.25, 0.41], ["Se", "2e", 0.6467, 0.25, 0.9215]], "relaxed_in": "r²SCAN+rVV10", "starting_structure": "a calculated one from the Alexandria database"}, "values": {"filled_shells": {"Tl 6s": {"electrons_per_atom": 1.7, "centre_eV": -5.05, "lower_mark_eV": -7.1, "upper_mark_eV": -1.2}, "Tl 6p": {"electrons_per_atom": 1.2, "centre_eV": null, "lower_mark_eV": null, "upper_mark_eV": -1.0}, "Te 5s": {"electrons_per_atom": 1.7, "centre_eV": -10.42, "lower_mark_eV": -11.9, "upper_mark_eV": -6.8}, "Te 5p": {"electrons_per_atom": 4.3, "centre_eV": -1.77, "lower_mark_eV": -5.1, "upper_mark_eV": -0.6}, "Se 4p": {"electrons_per_atom": 4.5, "centre_eV": -1.94, "lower_mark_eV": -5.2, "upper_mark_eV": -0.7}}, "shares_within_0.3_eV_of_the_valence_band_top_percent": {"Te 5p": 32, "Se 4p": 29, "Tl 6s": 24, "Tl 6p": 13, "the rest": 2}, "shares_within_0.3_eV_of_the_conduction_band_bottom_percent": {"Tl 6p": 69, "Tl 6s": 7, "Te 5p": 7, "Se 4p": 6, "Te 5s": 4, "the rest": 7}, "shares_of_the_highest_filled_state_percent": {"Se 4p": 38, "Te 5p": 31, "Tl 6s": 20, "Tl 6p": 9, "the rest": 2}, "shares_of_the_lowest_empty_state_percent": {"Tl 6p": 79, "Tl 6s": 7, "Te 5s": 3, "Se 4p": 2, "Te 5p": 2, "the rest": 7}}, "ground_state": {"method": "r²SCAN+rVV10", "program": "our DFT code", "energy_above_hull_meV_per_atom": 24, "magnetic_order": "none"}, "notes_on_the_results": {"notes": ["Part of Tl 6p lies far down, among the s bands, which pull its lower mark down to −11.2 eV, and can pull its centre too, which comes out at −3.94 eV, so neither is given as a value."]}, "run_times": {"this_property": ["Our DFT code, r²SCAN+rVV10 single point with density of states (12 atoms, 100 k-points, 504-point k-mesh for the density of states): 63 s on 16 vCPUs (Intel Xeon)."]}}